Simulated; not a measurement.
{"formula": "Sc2OsPt", "space_group": "Fm-3m", "property": "orbital make-up of the electronic states", "method": {"name": "r²SCAN, with Löwdin's projections of the states", "program": "our DFT code", "known_error": "In our tests on 61 crystals, our DFT code and VASP agreed within 0.05 eV on a centre and 1 point on a share nine times in ten, but another choice of orbitals often changes a share by 10 to 60% of itself, and typically moves a centre by 0.1 eV, or by 0.3 for an early metal's d and 0.7 for a metal's p."}, "notes": ["Our DFT code projects the states on free atoms' orbitals, made orthogonal by Löwdin's method, and our own script averages over energy, so counts and shares are approximate.", "A shell's centre is the mean energy of the middle 80% of its filled states, over all its element's atoms, and its marks are the means around their 10% and 90% points. Its count includes its share of the bonds, so a formally empty shell has one too.", "Energies are from the Fermi level, and states are counted down to −12 eV, or −17 for Sc 3d. A shell may have gaps between its marks, so its centre is a mean and needn't be a level. Weight in a distant band can pull a mark far out, and the centre too.", "Densities of states are of both spins, and are converged to about 5%, except beside narrow peaks and in dips. Those at the Fermi level are averaged over about 0.1 eV, so beside a steep edge they take in its tail.", "The rest of the states lies in shells that aren't named, such as most elements' outer s, or in no orbital, as between the atoms. Most metals' empty p shells aren't projected on, so their neighbours' counts and shares take in part of that weight.", "The d shell of Sc is wide enough to take in part of the neighbours' states, so its weight in the filled states and at the Fermi level can be too high.", "These states are calculated without spin–orbit coupling, which would split Os 5d and Pt 5d."], "values": {"filled_shells": {"Sc 3d": {"electrons_per_atom": 1.9, "centre_eV": -2.71, "lower_mark_eV": -4.9, "upper_mark_eV": -0.8}, "Os 5d": {"electrons_per_atom": 7.3, "centre_eV": -2.14, "lower_mark_eV": -4.2, "upper_mark_eV": -1.3}, "Pt 5d": {"electrons_per_atom": 8.9, "centre_eV": -4.08, "lower_mark_eV": -4.9, "upper_mark_eV": -2.3}}, "states_at_the_fermi_level_per_eV_per_atom": 0.21, "mean_states_per_eV_per_atom_in_ranges_from_the_fermi_level": {"−1.5 to 0 eV": 0.47, "−0.3 to 0 eV": 0.19, "0 to 0.3 eV": 0.23, "0 to 1.5 eV": 0.54}, "shares_at_the_fermi_level_percent": {"Os 5d": 27, "Sc 3d": 27, "Pt 5d": 24, "the rest": 22}, "states_at_the_fermi_level_per_eV_per_atom_of_its_element": {"Sc 3d": 0.11, "Os 5d": 0.23, "Pt 5d": 0.2}}, "structure": {"cell": {"a": 6.462}, "sites": [["Sc", "8c", 0.25, 0.25, 0.25], ["Os", "4a", 0, 0, 0], ["Pt", "4b", 0.5, 0.5, 0.5]], "relaxed_in": "r²SCAN", "starting_structure": "a calculated one from the Materials Project"}, "ground_state": {"method": "r²SCAN", "program": "our DFT code", "energy_above_hull_meV_per_atom": 44, "magnetic_order": "none"}, "notes_on_the_results": {"notes": ["Within 1.5 eV of the Fermi level the density of states, per eV and atom and averaged over about 0.1 eV, is highest (1.38) at the lower end of that range. Within 1.5 eV of the Fermi level it is lowest (0.18) at −0.10 eV.", "The remaining notes are on the crystal's structure and ground state.", "The crystal lies 44 meV per atom above another structure of this formula, one from Alexandria in space group P4/mmm."]}, "run_times": {"this_property": ["Our DFT code, r²SCAN single point with density of states (4 atoms, 10×10×10 k-mesh, 18×18×18 k-mesh for the density of states): 7 s on 4 vCPUs (AMD EPYC)."]}}